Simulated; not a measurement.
{"formula": "FeCr2O4", "space_group": "Cmcm", "property": "magnetic ordering temperature, exchange couplings and magnons", "method": {"name": "r²SCAN linear response, with a classical Monte Carlo", "program": "The DFT code and UppASD 6.0.2"}, "notes": ["The spins are turned slightly, with all the electrons free to relax, and the energy is mapped on E = −Σ J e·e over pairs of unit vectors, so a positive J favours parallel spins.", "The magnons are from linear spin-wave theory without anisotropy.", "The response leaves out the U with which the crystal was relaxed.", "The Curie–Weiss temperature is much rougher than an ordering temperature, and can have the wrong sign where couplings compete.", "A coupling's neighbours are the number of such pairs that an atom of its first site has, on average.", "An element's sites are numbered as they come in the structure.", "The remaining notes are on the crystal's structure and ground state.", "A real form can lie above another if it is made at high pressure or temperature. DFT can also misrank two forms, as r²SCAN puts rutile above anatase, and hcp Co above bcc.", "In our tests on oxides, the gap in r²SCAN with a U missed measured ones by 0.5 eV on average, and was about as often too wide as too narrow.", "r²SCAN+U can choose the wrong magnetic order, or give one to a crystal that really has none."], "values": {"neel_temperature_K": 157, "mean_field_temperature_K": 257, "curie_weiss_temperature_K": -17, "model_keeps_the_order": true, "magnon_bandwidth_meV": 59, "fastest_magnon_speed_km_per_s": 8.8, "slowest_magnon_speed_km_per_s": 2.3, "mean_spins_with_what_they_induce_μB": {"Fe": 4.0, "Cr": 2.93}, "chief_couplings": [{"pair": "Cr–Cr", "distance_Å": 2.86, "neighbours": 1, "spins": "opposed", "J_meV": -26.6}, {"pair": "Cr–Cr", "distance_Å": 2.91, "neighbours": 2, "spins": "parallel", "J_meV": -13.3}, {"pair": "Cr–Cr", "distance_Å": 3.02, "neighbours": 2, "spins": "parallel", "J_meV": 1.8}, {"pair": "Cr–Cr", "distance_Å": 3.47, "neighbours": 1, "spins": "parallel", "J_meV": 4.1}, {"pair": "Cr–Cr", "distance_Å": 4.08, "neighbours": 2, "spins": "opposed", "J_meV": -8.0}, {"pair": "Fe–Fe", "distance_Å": 2.91, "neighbours": 2, "spins": "parallel", "J_meV": 11.7}, {"pair": "Fe–Cr", "distance_Å": 2.96, "neighbours": 2, "spins": "parallel", "J_meV": 17.9}, {"pair": "Fe–Cr", "distance_Å": 3.27, "neighbours": 4, "spins": "opposed", "J_meV": -4.3}]}, "measured": ["Measured on FeCr2O4 (spinel, Fd-3m): Curie-Weiss temperature -400 K."], "structure": {"cell": {"a": 2.906, "b": 9.5, "c": 9.72}, "sites": [["Fe", "4c", 0, 0.1163, 0.25], ["Cr", "8f", 0, 0.3684, 0.0714], ["O", "4a", 0, 0, 0], ["O", "4c", 0, 0.4619, 0.25], ["O", "8f", 0, 0.2682, 0.6113]], "relaxed_in": "r²SCAN+U (U = 2.5 eV on Fe and 1 eV on Cr)", "starting_structure": "a calculated one from the Materials Project"}, "ground_state": {"method": "r²SCAN+U", "program": "dft", "energy_above_hull_meV_per_atom": 117, "magnetic_order": "antiferromagnetic"}, "notes_on_the_results": {"notes": ["In this calculation it is an insulator, with a gap of 0.44 eV. That is judged on a k-mesh, between whose points so narrow a gap may close. The moment on O3 (0.15 μB) counts as induced, and not as a spin. Induced moments are by Hirshfeld's partitioning.", "All of one atom's couplings add up to: Fe +87.1, Cr +50.6 meV. In such a sum each counts as positive where it favours this order. The model fades them out between 7 and 14 Å, and each sum is of the faded ones, though the chief couplings are given whole. In the model, parallel spins lie 40 meV per spin above this order, with the structure held.", "In the model this order is stable against every small turn, so no spiral, canting or other order lies lower.", "The response is on a k-mesh of 108 points, with a smearing of 0.05 eV.", "With the same couplings, quantum spins that all had one S would have mean-field and Curie–Weiss temperatures (S + 1)/S times as large as these classical ones. But the model's moments differ in size, and if the real spins do too, no such factor holds.", "For Cr, Mn, Fe and Ni, r²SCAN's couplings are usually too strong (judging by Alaei et al., arXiv:2504.15764). Classical spins order too low, which partly hides that in the temperature.", "The remaining notes are on the crystal's structure and ground state.", "The crystal lies 117 meV per atom above another structure of this formula, in space group I4_1/amd."]}, "run_times": {"this_property": ["r²SCAN single point (28 atoms, 81 k-points, spin-polarised, light settings): 20 s on 16 vCPUs (AMD EPYC).", "r²SCAN single point with exchange couplings (28 atoms, 108 k-points, spin-polarised): 21 min on 16 vCPUs (Intel Xeon).", "UppASD, classical Heisenberg Monte Carlo temperature scan with the model's ground state and spin waves (12 spins and 3,076 couplings per cell, supercells of some thousands of spins): 5.4 min on 2 vCPUs (AMD EPYC).", "Together these used 5.8 vCPU-hours."]}}